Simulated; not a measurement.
{"formula": "Cu2InAlS4", "space_group": "I-4", "property": "point defect", "of": {"defect": "Mg on Al's site"}, "method": {"name": "HSE06 supercell at one k-point, with the atoms held where r²SCAN left them after a search in PBEsol, and corrected for its size", "program": "VASP 6.6.1, with our DFT code for the band gap and the permittivities, and pydefect 0.10.1 for the correction"}, "notes": ["Charges from +1 to −1 were calculated, in a supercell of 48 atoms whose images lie 10.1 Å apart. There, at one mean-value k-point, away from Γ, VASP relaxed seven defect structures with PBEsol, and then, with r²SCAN, the best at each charge that the defect held. A relaxation stops, often at its first step in the second functional, once it is predicted to gain under 4 meV more in the first or 8 meV in the second, and that gain is counted. One that runs out of steps may have up to 50 meV left. The size correction (after Kumagai and Oba) uses a static permittivity of 9.2 to 9.7 by axis.", "Only the nearest neighbours are listed, so longer bonds may be left out.", "The remaining notes are on the crystal's structure and ground state.", "r²SCAN puts Cu's and Ag's filled d levels too high, so such a compound's gap is typically 0.6 to 1.1 eV too narrow, and can close."], "caution": "Some of these results are doubtful; see the notes after them.", "values": {"host_band_gap_eV": 2.06, "stable_charges": [0, -1], "transition_levels": [{"charges": "0/-1", "above_valence_band_eV": null, "below_conduction_band_eV": null}]}, "structure": {"cell": {"a": 5.406, "c": 10.805}, "sites": [["Cu", "2a", 0, 0, 0], ["Cu", "2c", 0, 0.5, 0.25], ["In", "2b", 0, 0, 0.5], ["Al", "2d", 0, 0.5, 0.75], ["S", "8g", 0.2319, 0.2399, 0.8674]], "relaxed_in": "r²SCAN", "starting_structure": "a calculated one from the Materials Project"}, "ground_state": {"method": "r²SCAN", "program": "our DFT code", "energy_above_hull_meV_per_atom": 5, "magnetic_order": "none"}, "notes_on_the_results": {"notes": ["VASP then ran HSE06 on three of the defect's structures and on the perfect cell, with the atoms held. Those are the states that were stable in r²SCAN or might become so, and the hybrid hasn't tested any other charge. The valence-band top is the perfect cell's highest level, moved by r²SCAN's step from its k-point to the true top, and the gap of 2.1 eV is HSE06's by our DFT code.", "A carrier is widely spread in the hybrid. In so small a cell its exchange with itself and the size correction then make its level too deep, so that isn't settled. In our tests such acceptors came out 0.15 to 0.35 eV deeper than measured.", "As the Fermi level rises through the gap, the defect's charge goes from 0 to −1. (0/−1) isn't settled, and came out 0.33 eV above the valence-band top and 1.74 eV below the conduction-band bottom. No positive state was found to be stable in the gap (though the crossing (+1/0) lies only 0.05 eV inside the valence band).", "Counting from the valence-band top, the study from r²SCAN's energies, in the same gap, has (0/−1) at 0.16 eV.", "At a charge of −1, it has 4 S at 2.40 Å, where Al had 4 S at 2.27 Å. At a charge of 0, with one unpaired electron, it has 4 S at 2.41 Å, where Al had 4 S at 2.27 Å.", "At a charge of 0 a carrier has a wide orbital, which in so small a cell gains up to 0.14 eV too much by exchange with itself, so it may be bound that much less."], "on_the_method": {"known_error": "Only two deep acceptors' levels were checked, which were 0.06 and 0.13 eV deeper than measured."}}, "run_times": {"this_property": ["Our DFT code, r²SCAN single point (8 atoms, 75 k-points): 6 s on 4 vCPUs (Intel Xeon 6975P-C).", "Our DFT code, HSE06 single point (8 atoms, 5×5×5 k-mesh): 42 s on 16 vCPUs (AMD EPYC).", "Our DFT code, r²SCAN single point with band energies (8 atoms, 128 k-points, bands at 4 k-points): 8 s on 4 vCPUs (AMD EPYC).", "Our DFT code, r²SCAN DFPT Γ-point phonons, permittivity and Born charges with their ground state (8 atoms, 128 k-points, further k-points of its own for the field's response): 32 s on 16 vCPUs (AMD EPYC 9R45).", "pydefect, finite-size charge corrections, 9 runs: 2 to 3 s each on 4 vCPUs, summing to 23 s.", "Its runs, timed or not, include those on the perfect crystal, and the semilocal search for the defect's structures."]}}